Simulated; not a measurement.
{"formula": "Mn3B7O13Cl", "space_group": "F-43c", "property": "Bader charges", "method": {"name": "r²SCAN+U (U = 1.7 eV on Mn), with Bader's analysis of the density", "program": "our DFT code", "known_error": "In our tests on over 100 crystals, our DFT code's and VASP's mean charges of an element differed by 0.01 e in the median, and by about 0.3 e at most, in perchlorates, where our DFT code's match a calculation with all the electrons."}, "notes": ["Sites are numbered by element in the order of the structure's list, and are given only where an element's atoms differ by 0.05 e or more.", "A Bader charge is not an oxidation state: in a salt it's usually smaller, and in an alloy it also counts how the atoms share the space.", "Our own script averages the atoms' charges, and gives any maximum of the density on a bond between two like atoms of a non-metal or metalloid to those atoms.", "The remaining notes are on the crystal's structure and ground state.", "In our tests on oxides of divalent Mn or Ni, the gap in r²SCAN with a U was mostly too narrow, by up to 1.8 eV.", "r²SCAN+U can choose the wrong magnetic order, or give one to a crystal that really has none."], "caution": "The crystal's structure or ground state is in some doubt; see the notes after the results.", "structure": {"cell": {"a": 12.251}, "sites": [["Mn", "24c", 0, 0.25, 0.25], ["B", "24d", 0.25, 0, 0], ["B", "32e", 0.0797, 0.0797, 0.0797], ["O", "8a", 0, 0, 0], ["O", "96h", 0.0218, 0.0945, 0.18], ["Cl", "8b", 0.25, 0.25, 0.25]], "relaxed_in": "r²SCAN+U (U = 1.7 eV on Mn)", "starting_structure": "a calculated one from the Materials Cloud three-dimensional crystals database, as copied in the data set Massive Atomic Diversity"}, "values": {"mean_charges_e": {"Mn": 1.57, "B": 2.43, "O": -1.61, "Cl": -0.81}, "charges_of_unlike_sites_e": {"O1": -1.54, "O2": -1.62}, "mean_basin_volumes_Å3": {"Mn": 11.6, "B": 1.2, "O": 12.1, "Cl": 30.3}}, "ground_state": {"method": "r²SCAN+U", "program": "our DFT code", "energy_above_hull_meV_per_atom": 14, "magnetic_order": "antiferromagnetic"}, "notes_on_the_results": {"notes": ["The remaining notes are on the crystal's structure and ground state.", "The crystal lies 14 meV per atom above another structure of this formula, one from the Materials Project in space group Pca2_1.", "In rougher runs, whose k-points may differ, another magnetic order lies only 1.6 meV per Mn above the one that is given, and has a gap in r²SCAN+U that is about 0.4 eV narrower."]}, "run_times": {"this_property": ["Our DFT code, r²SCAN+U single point with Bader charges (48 atoms, 5×5×5 k-mesh, spin-polarised): 2.0 min on 16 vCPUs (AMD EPYC)."]}}